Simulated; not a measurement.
{"material": "amorphous SiO₂/largely crystalline HfO₂ with an oxide layer of 75% Sr and 25% Sc", "family": "dipole layers between amorphous silica and largely crystalline hafnia", "design": {"dopant": "Sc", "codopant": "Sr", "share": 75}, "added_cations_1e14_per_cm2": {"Sc": 1.81, "Sr": 5.44}, "method": "Learned potentials made this structure. NEP89 quenched the two films, and PET-MAD relaxed them, and then, with every mass set to 25 u, melted the middle of the stack at 5000 K, held it at 3200 K for 4.5 ps, cooled it to 1400 K in 9 ps and then to 100 K, and relaxed it. r²SCAN at 500 eV (PAW, Γ point, dipole correction) then relaxed it for up to 12 steps, towards 0.12 eV/Å. Atoms tagged 0 stayed where the potentials put them, and those tagged 2 moved as one body. The undoped stacks' and crystalline oxides' values were calculated beforehand in the DFT code, with the same PAW files. A threshold shift is the vacuum step of a blank, which is the same stack with a layer of HfO₂, less this stack's.", "check_against_measurements": "This method missed its check: for six elements, differences between mean shifts were 0.32 V off, where 0.25 was allowed and predicting no change gives 0.44. That supports a large change's direction, and not its size. The other quantities are unchecked. Measured with Sc alone, in other stacks: −0.05 V for a whole film of its oxide, with fixed charge taken out (Adachi et al., ECS Transactions 11(4), 157, 2007). Measured with Sr alone, in other stacks: the most negative of five caps of unknown dose (Kirsch et al., Applied Physics Letters, 2008), whose shifts were 0.25 to 0.6 V in size (Sivasubramani et al., VLSI Symposium 2007).", "limits": "There is no silicon channel, gate metal or fixed charge, and the layer was put at the interface by hand. The potentials have no explicit long-range electrostatics. PET-MAD's energies favour large dipoles more than r²SCAN's do, so it probably exaggerates differences between layers. The slab's free faces can set its gap. The melt's height is fixed by an assumed volume for each oxide, which the added thickness mostly repeats.", "note": "This is one small glass. Its step scatters from glass to glass by 0.6 to 1.2 V, depending on the layer, so only the mean of many is a prediction. A state's shares are as the DFT code divides it among the atoms, and another division would give other shares.", "zero_of_the_shifts": "The blank only adds HfO₂ to HfO₂, which should shift nothing, yet its vacuum step lies 0.26 ± 0.05 V from that of the stack with no layer, for an unknown cause. So the zero of these shifts is unsure by about that much, and those from the blank were mostly more negative than the measured ones.", "threshold_shift_of_all_cells_V": {"mean": -0.955, "standard_error": 0.077, "cells": 127, "mean_from_the_stack_with_no_layer": -0.691}, "r2SCAN": {"vacuum_step_hafnia_less_silica_eV": -1.8, "slab_gap_eV": 2.834, "highest_filled_state_shares": {"O": 0.95, "Si": 0.04, "Hf": 0.0, "Sr": 0.01, "Sc": 0.0}, "lowest_empty_state_shares": {"O": 0.39, "Si": 0.0, "Hf": 0.61, "Sr": 0.0, "Sc": 0.0}, "threshold_shift_V": -0.061, "largest_force_left_eV_per_angstrom": 0.095, "dopants": {"Sc": {"effective_coordination_number": 4.68, "oxygen_bond_angstrom": 2.081, "share_of_its_oxygens_on_Si": 0.22, "share_of_its_oxygens_on_Hf": 0.78}, "Sr": {"effective_coordination_number": 4.75, "oxygen_bond_angstrom": 2.486, "share_of_its_oxygens_on_Si": 0.45, "share_of_its_oxygens_on_Hf": 0.55}}, "Si_O_Si_bridges": 44, "oxygens_on_one_Si": 8, "O_O_bonds": 0}, "structure_from_the_learned_potentials": {"cell_angstrom": [10.5, 10.5, 29.0], "elements": "O O O O Si O Si O O O O O Si O O Si Si Si O Si Si O O O Si O Si O O Si O O O Si O O O O O Si Si O O Si O O O O O Si Si O O O O O O Si Si O Si O O O Si Si O O Si O O Si O Hf Hf O O O O O O O O O O O O Hf O O Hf Hf O O O Hf Hf O O Hf O Hf Hf O Hf Hf Hf Hf O O Hf O Hf O O O O O O O O O O Hf O O O O Hf Hf Hf Hf O O O O Hf O Hf O O Hf O O O O O Sr Sr O Sr Sc O Sr O Sr O Sc O O Sr", "tags": "01001111001000010100011011110001001000001110110010001011111100011010110121211222221112211222122211121112112111222212111121112122211212222221211111111111111111111", "positions_angstrom": [[7.958, 3.794, 7.658], [6.312, 8.355, 9.891], [5.118, 6.359, 5.358], [9.864, 5.05, 6.107], [3.975, 10.288, 10.551], [3.212, 3.331, 9.48], [4.582, 3.849, 13.12], [5.914, 3.304, 12.35], [9.252, 0.925, 7.809], [0.346, 1.408, 5.676], [4.64, 2.964, 14.457], [6.62, 9.999, 7.672], [1.799, 3.466, 8.62], [5.679, 4.941, 7.446], [5.818, 0.955, 5.499], [1.348, 9.249, 9.766], [1.825, 1.175, 6.354], [5.647, 8.108, 11.329], [1.164, 7.209, 6.564], [4.845, 2.131, 6.049], [5.746, 4.946, 5.814], [6.44, 3.663, 9.755], [8.348, 2.856, 11.513], [1.703, 10.051, 6.359], [2.999, 2.537, 10.905], [4.469, 7.028, 11.428], [8.085, 6.653, 12.056], [6.874, 7.776, 12.367], [5.318, 7.782, 7.687], [0.31, 5.913, 7.138], [3.46, 8.271, 6.013], [3.325, 3.569, 12.123], [8.858, 8.914, 8.838], [5.643, 9.071, 8.621], [2.508, 9.62, 10.836], [2.117, 8.838, 8.438], [7.311, 4.863, 5.349], [4.976, 3.59, 5.297], [1.847, 2.175, 7.642], [2.095, 8.552, 6.839], [9.565, 7.572, 9.408], [1.696, 1.761, 11.482], [8.294, 0.498, 10.399], [9.296, 1.217, 6.18], [7.34, 5.255, 11.758], [0.755, 3.487, 9.844], [4.357, 10.012, 8.939], [9.771, 6.56, 8.164], [8.721, 6.912, 10.591], [6.4, 3.652, 8.13], [5.002, 7.804, 6.087], [8.697, 2.614, 5.603], [0.463, 7.953, 10.204], [8.28, 0.032, 5.63], [0.311, 10.469, 9.598], [1.658, 0.264, 13.706], [4.503, 5.423, 13.434], [9.238, 10.5, 9.144], [8.432, 1.234, 11.89], [2.051, 6.294, 12.513], [6.719, 10.214, 6.034], [3.318, 1.574, 5.776], [5.481, 2.404, 7.559], [9.908, 0.77, 12.391], [0.879, 1.364, 12.846], [8.514, 4.124, 6.161], [4.111, 1.348, 10.83], [6.064, 8.851, 5.41], [7.016, 3.767, 11.261], [4.995, 9.584, 11.641], [1.253, 4.799, 7.871], [3.583, 6.641, 12.808], [6.321, 2.39, 21.879], [8.665, 9.46, 19.599], [7.786, 2.388, 23.272], [10.094, 5.886, 17.928], [10.18, 4.276, 20.066], [1.068, 5.89, 21.882], [1.068, 9.395, 21.879], [1.071, 2.394, 21.889], [9.044, 9.404, 21.681], [3.832, 7.644, 23.638], [10.147, 9.548, 18.261], [2.529, 0.665, 19.96], [2.709, 1.819, 17.808], [6.638, 4.136, 23.701], [3.795, 9.405, 21.682], [1.134, 0.659, 18.433], [5.48, 2.358, 18.017], [3.83, 4.142, 23.648], [5.208, 7.639, 22.172], [7.791, 5.887, 23.27], [7.685, 9.283, 17.729], [1.393, 7.643, 23.691], [9.046, 2.391, 21.689], [5.202, 0.641, 22.171], [6.36, 4.216, 17.831], [7.585, 7.695, 19.715], [10.19, 7.607, 19.914], [10.452, 0.643, 22.174], [5.057, 0.611, 20.015], [6.276, 7.643, 17.927], [3.789, 9.543, 19.558], [6.644, 7.638, 23.697], [3.794, 5.714, 19.531], [6.388, 0.517, 17.551], [7.791, 9.392, 23.268], [3.846, 2.28, 19.452], [7.775, 0.844, 19.22], [6.573, 7.636, 15.998], [2.54, 5.89, 23.268], [6.318, 9.39, 21.882], [2.539, 2.392, 23.276], [9.078, 4.142, 23.645], [0.455, 0.618, 16.418], [1.386, 0.64, 23.7], [2.114, 6.303, 18.493], [5.01, 5.805, 17.909], [3.602, 7.91, 13.804], [7.209, 3.702, 16.06], [9.078, 0.64, 23.646], [1.198, 4.0, 16.398], [2.602, 3.975, 19.461], [8.794, 5.923, 19.524], [6.635, 0.641, 23.697], [5.101, 9.423, 17.958], [3.828, 0.643, 23.644], [1.39, 4.144, 23.703], [10.456, 7.643, 22.169], [9.024, 2.403, 19.653], [0.703, 7.724, 18.046], [10.454, 4.14, 22.177], [7.764, 3.942, 19.261], [9.045, 5.893, 21.685], [9.082, 7.644, 23.638], [3.798, 5.888, 21.685], [2.539, 9.395, 23.266], [3.795, 2.395, 21.69], [5.203, 4.137, 22.176], [10.432, 2.488, 18.246], [6.319, 5.886, 21.886], [1.021, 4.371, 18.253], [10.398, 8.069, 16.135], [5.051, 4.122, 19.996], [4.634, 7.628, 19.93], [0.607, 2.726, 13.693], [7.542, 5.979, 17.879], [1.206, 8.387, 13.639], [5.534, 9.079, 14.426], [7.978, 0.951, 16.203], [9.755, 2.69, 15.773], [9.403, 9.91, 16.438], [9.141, 6.571, 13.241], [0.486, 4.55, 11.897], [10.223, 0.666, 20.103], [8.574, 6.311, 15.682], [2.166, 9.165, 18.347], [6.495, 2.02, 14.779], [7.398, 1.016, 13.132], [5.461, 0.65, 15.718], [2.582, 2.028, 15.424]]}, "structure_after_r2SCAN": {"cell_angstrom": [10.5, 10.5, 29.0], "elements": "O O O O Si O Si O O O O O Si O O Si Si Si O Si Si O O O Si O Si O O Si O O O Si O O O O O Si Si O O Si O O O O O Si Si O O O O O O Si Si O Si O O O Si Si O O Si O O Si O Hf Hf O O O O O O O O O O O O Hf O O Hf Hf O O O Hf Hf O O Hf O Hf Hf O Hf Hf Hf Hf O O Hf O Hf O O O O O O O O O O Hf O O O O Hf Hf Hf Hf O O O O Hf O Hf O O Hf O O O O O Sr Sr O Sr Sc O Sr O Sr O Sc O O Sr", "tags": "01001111001000010100011011110001001000001110110010001011111100011010110121211222221112211222122211121112112111222212111121112122211212222221211111111111111111111", "positions_angstrom": [[7.958, 3.794, 7.658], [6.347, 8.362, 9.867], [5.118, 6.359, 5.358], [9.864, 5.05, 6.107], [3.968, 10.25, 10.55], [3.221, 3.315, 9.462], [4.567, 3.816, 13.076], [5.904, 3.251, 12.317], [9.252, 0.925, 7.809], [0.346, 1.408, 5.676], [4.644, 2.959, 14.421], [6.62, 9.999, 7.672], [1.799, 3.466, 8.62], [5.679, 4.941, 7.446], [5.818, 0.955, 5.499], [1.335, 9.226, 9.763], [1.825, 1.175, 6.354], [5.659, 8.059, 11.276], [1.164, 7.209, 6.564], [4.845, 2.131, 6.049], [5.746, 4.946, 5.814], [6.46, 3.67, 9.754], [8.348, 2.794, 11.518], [1.703, 10.051, 6.359], [2.99, 2.488, 10.86], [4.5, 6.962, 11.339], [8.102, 6.63, 11.98], [6.887, 7.728, 12.314], [5.318, 7.782, 7.687], [0.31, 5.913, 7.138], [3.46, 8.271, 6.013], [3.286, 3.474, 12.126], [8.858, 8.914, 8.838], [5.643, 9.071, 8.621], [2.507, 9.571, 10.824], [2.117, 8.838, 8.438], [7.311, 4.863, 5.349], [4.976, 3.59, 5.297], [1.847, 2.175, 7.642], [2.095, 8.552, 6.839], [9.548, 7.567, 9.391], [1.67, 1.671, 11.31], [8.25, 0.489, 10.32], [9.296, 1.217, 6.18], [7.399, 5.185, 11.824], [0.759, 3.486, 9.835], [4.357, 10.012, 8.939], [9.771, 6.56, 8.164], [8.635, 6.856, 10.48], [6.4, 3.652, 8.13], [5.002, 7.804, 6.087], [8.697, 2.614, 5.603], [0.429, 7.945, 10.216], [8.28, 0.032, 5.63], [0.306, 10.45, 9.587], [1.686, 0.181, 13.497], [4.505, 5.389, 13.357], [9.24, 10.489, 9.12], [8.407, 1.158, 11.819], [2.073, 6.235, 12.375], [6.719, 10.214, 6.034], [3.318, 1.574, 5.776], [5.481, 2.404, 7.559], [9.875, 0.646, 12.301], [0.861, 1.265, 12.668], [8.514, 4.124, 6.161], [4.118, 1.308, 10.839], [6.064, 8.851, 5.41], [7.034, 3.728, 11.26], [4.989, 9.521, 11.623], [1.253, 4.799, 7.871], [3.588, 6.595, 12.709], [6.358, 2.314, 21.525], [8.671, 9.368, 19.276], [7.822, 2.311, 22.917], [10.091, 5.811, 17.584], [10.214, 4.201, 19.723], [1.104, 5.814, 21.528], [1.105, 9.318, 21.524], [1.107, 2.317, 21.534], [9.08, 9.327, 21.327], [3.868, 7.568, 23.283], [10.136, 9.453, 17.938], [2.551, 0.581, 19.645], [2.741, 1.687, 17.485], [6.675, 4.059, 23.347], [3.832, 9.328, 21.328], [1.143, 0.551, 18.11], [5.495, 2.304, 17.708], [3.867, 4.066, 23.294], [5.244, 7.562, 21.818], [7.827, 5.811, 22.916], [7.661, 9.214, 17.44], [1.43, 7.566, 23.336], [9.083, 2.315, 21.335], [5.238, 0.564, 21.817], [6.36, 4.15, 17.523], [7.607, 7.604, 19.399], [10.218, 7.521, 19.581], [10.489, 0.567, 21.819], [5.096, 0.507, 19.624], [6.284, 7.55, 17.612], [3.791, 9.45, 19.207], [6.68, 7.562, 23.343], [3.808, 5.643, 19.176], [6.351, 0.43, 17.319], [7.827, 9.316, 22.913], [3.861, 2.201, 19.104], [7.798, 0.762, 18.94], [6.636, 7.555, 15.703], [2.577, 5.814, 22.913], [6.354, 9.313, 21.528], [2.575, 2.315, 22.922], [9.114, 4.066, 23.29], [0.419, 0.518, 16.116], [1.423, 0.564, 23.346], [2.118, 6.228, 18.17], [5.004, 5.732, 17.553], [3.581, 7.859, 13.701], [7.258, 3.655, 15.774], [9.114, 0.563, 23.292], [1.209, 3.938, 16.074], [2.64, 3.891, 19.088], [8.814, 5.833, 19.194], [6.672, 0.564, 23.342], [5.066, 9.301, 17.597], [3.865, 0.567, 23.29], [1.426, 4.068, 23.348], [10.492, 7.567, 21.815], [9.051, 2.316, 19.31], [0.703, 7.644, 17.706], [10.491, 4.063, 21.822], [7.803, 3.847, 18.913], [9.082, 5.817, 21.331], [9.119, 7.568, 23.284], [3.834, 5.812, 21.331], [2.576, 9.319, 22.912], [3.832, 2.319, 21.336], [5.239, 4.06, 21.822], [10.472, 2.41, 17.924], [6.356, 5.81, 21.531], [1.039, 4.312, 17.92], [10.39, 8.001, 15.827], [5.084, 4.066, 19.645], [4.663, 7.547, 19.59], [0.583, 2.632, 13.496], [7.536, 5.892, 17.586], [1.17, 8.3, 13.49], [5.512, 9.062, 14.268], [7.939, 0.9, 15.987], [9.743, 2.597, 15.516], [9.354, 9.829, 16.133], [9.263, 6.616, 13.067], [0.47, 4.54, 11.857], [10.259, 0.587, 19.758], [8.591, 6.178, 15.41], [2.155, 9.082, 18.022], [6.488, 1.976, 14.597], [7.35, 0.881, 13.009], [5.428, 0.6, 15.508], [2.578, 1.928, 15.142]]}, "run_times": ["melt and quench of 2 cells with the learned potential PET-MAD, 64 runs (161 atoms): 1,983 to 5,101 s each on 4 vCPUs (AMD EPYC, Intel Xeon).", "r²SCAN relaxation, 127 runs (161 atoms): 94 to 748 s each on 16 vCPUs (AMD EPYC, Intel Xeon).", "HSE06 single point, 4 runs (161 atoms): 388 to 964 s each on 16 vCPUs (AMD EPYC, Intel Xeon)."]}